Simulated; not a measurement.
{"formula": "RbK3Au2Sb2", "space_group": "Pm", "property": "electric field gradients and quadrupole couplings", "method": {"name": "r²SCAN+rVV10", "program": "dft", "known_error": "These runs use's own PAW data, which differ from the ground state's."}, "notes": ["The gradients are for atoms at rest. Vzz is the tensor's principal value of largest size. A coupling is the size of eQVzz/h, for the isotope's tabulated quadrupole moment Q (Stone, IAEA, INDC(NDS)-0833, 2021). A site's number counts its element's sites in the structure's order.", "Spin–orbit coupling is left out, which can move the gradients at and beside Au and Sb. In our tests it moved some heavy elements' by next to nothing, and Bi's in Bi₂Se₃ by over half.", "The remaining notes are on the crystal's structure and ground state.", "Without spin–orbit coupling, a narrow gap in r²SCAN+rVV10 of a compound of Sb, Te, Hg or Tl can be too wide as well as too narrow."], "structure": {"cell": {"a": 6.401, "b": 6.527, "c": 6.751, "beta": 106.55}, "sites": [["Rb", "1a", 0, 0, 0], ["K", "1a", 0.3478, 0, 0.6716], ["K", "1b", 0.0345, 0.5, 0.3141], ["K", "1b", 0.685, 0.5, 0.6434], ["Au", "2c", 0.5224, 0.2534, 0.1567], ["Sb", "1a", 0.7718, 0, 0.4321], ["Sb", "1b", 0.2596, 0.5, 0.8826]], "relaxed_in": "r²SCAN+rVV10", "starting_structure": "a calculated one from the Open Quantum Materials Database"}, "values": {"sites": {"Rb": {"Vzz_1e21_V_per_m2": -2.29, "asymmetry": 0.37, "isotope": "87Rb", "quadrupole_coupling_size_MHz": 7.39, "highest_NQR_line_MHz": 3.78}, "K1": {"Vzz_1e21_V_per_m2": -0.44, "asymmetry": 0.62, "isotope": "39K", "quadrupole_coupling_size_MHz": 0.644, "highest_NQR_line_MHz": 0.342}, "K2": {"Vzz_1e21_V_per_m2": -0.87, "asymmetry": 0.77, "isotope": "39K", "quadrupole_coupling_size_MHz": 1.27, "highest_NQR_line_MHz": 0.696}, "K3": {"Vzz_1e21_V_per_m2": -0.49, "asymmetry": 0.03, "isotope": "39K", "quadrupole_coupling_size_MHz": 0.712, "highest_NQR_line_MHz": 0.356}, "Au": {"Vzz_1e21_V_per_m2": -48.3, "asymmetry": 0.03, "Vzz_axis": "towards a neighbouring Sb", "isotope": "197Au", "quadrupole_coupling_size_MHz": 639, "highest_NQR_line_MHz": 319}, "Sb1": {"Vzz_1e21_V_per_m2": -15.5, "asymmetry": 0.15, "isotope": "121Sb", "quadrupole_coupling_size_MHz": 203, "highest_NQR_line_MHz": 60.6}, "Sb2": {"Vzz_1e21_V_per_m2": -13.0, "asymmetry": 0.26, "isotope": "121Sb", "quadrupole_coupling_size_MHz": 171, "highest_NQR_line_MHz": 50.5}}}, "ground_state": {"method": "r²SCAN+rVV10", "program": "dft", "energy_above_hull_meV_per_atom": 3, "magnetic_order": "none"}, "notes_on_the_results": {"notes": ["Among the atoms of Au, Vzz lies along 2 different directions.", "By Löwdin's projections in the DFT code, Au's d orbitals hold 9.79 electrons, and dxy + dx²−y² − (dxz + dyz)/2 − dz² is +0.14, with z along the axis of Vzz. These counts move charge from anions to cations, so they compare only between sites with like neighbours, and to about 0.03 electron. A positive imbalance makes Vzz more positive, but uneven p orbitals, which aren't counted, often outweigh it.", "The gradient at Au is less sure than the known error says. Those of linear gold(I) were 11 to 38% too small, and those of square-planar gold(III) up to 1.9 mm/s off, most of all where the measured one is near zero."]}, "run_times": {"this_property": ["r²SCAN+rVV10 single point with electric field gradients (8 atoms, 150 k-points): 21 s on 4 vCPUs (Intel Xeon).", "r²SCAN+rVV10 single point (8 atoms, 150 k-points): 49 s on 4 vCPUs (Intel Xeon).", "Together these used 4.7 vCPU-minutes."]}}